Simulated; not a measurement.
{"title": "Next cycle's ligand exchange, on α-cristobalite SiO₂(101) with 4.9 single silanols per nm²: first ZrCl₄ binds at O–H and loses Cl as HCl; then H₂O replaces the grafted group's Cl with OH, releasing HCl (three times); and in this step Sn(NMe₂)₄ binds at the grafted group's O–H and loses NMe₂ as HNMe₂", "sort": "next cycle's ligand exchange", "process": "Steps of this sort occur in a precursor's half-cycle of atomic layer deposition. These molecules and this surface are one of many combinations that were calculated for comparison, and need not be a working process.", "equation": "Zr–O–H* + Sn(NMe₂)₄ → Zr–O–Sn(NMe₂)₃* + HNMe₂", "notation": "A star marks what is bound to the surface. The atoms before a grafted atom count the surface's hydrogens that its ligands have taken, and it may be bonded to more. NMe₂ is dimethylamido.", "surface": "α-cristobalite SiO₂(101) with 4.9 single silanols per nm², carrying the product of O–H* + ZrCl₄ → O–ZrCl₃* + HCl, and then of O–ZrCl₃* + H₂O → O–ZrCl₂(OH)* + HCl, and then of O–ZrCl₂(OH)* + H₂O → O–ZrCl(OH)₂* + HCl, and then of O–ZrCl(OH)₂* + H₂O → O–Zr(OH)₃* + HCl. Its Zr atom is bonded to one O and one OH of the face's own", "molecules": ["ZrCl₄, zirconium tetrachloride", "H₂O, water", "Sn(NMe₂)₄, tetrakis(dimethylamido)tin (TDMASn)", "HNMe₂, dimethylamine"], "series": [{"series": "on α-cristobalite SiO₂(101) with 4.9 single silanols per nm²: first ZrCl₄ binds at O–H and loses Cl as HCl; then H₂O replaces the grafted group's Cl with OH, releasing HCl (three times); and in this step M(NMe₂)₄ binds at the grafted group's O–H and loses NMe₂ as HNMe₂", "what_changes": "the central atom M", "here": "Sn"}, {"series": "on α-cristobalite SiO₂(101) with 4.9 single silanols per nm², at a grafted M–OH: Sn(NMe₂)₄ binds at O–H and loses NMe₂ as HNMe₂", "what_changes": "the hydroxide or amide that is grafted beneath", "here": "Zr(OH)₃"}], "method": {"slab": "The slab was cut from the bulk crystal, with two sheets of tetrahedra. Its lowest layers are held at the bulk's places, and their cut bonds are capped with H. Its top was annealed with the learned potential PET-MAD-S 1.6, and r²SCAN+rVV10 then chose among several forms. The cell has r²SCAN+rVV10's own lattice constants. For this record DFT relaxed all but the 40 held atoms of the slab's 118 (ZrSi₃₂H₁₈O₆₇), in a periodic cell of 12.86 by 12.86 Å at 99° (1.63 nm²) that is 30 Å high. Any DFT that went into making the slab beforehand, as for its lattice constants, was done in our DFT code, another plane-wave PAW code.", "dft": "Plane-wave PAW DFT in VASP 6.6.1, with a cutoff of 500 eV, the Γ point alone, Gaussian smearing of 0.01 eV and a dipole correction. Each gas is one molecule in a box, at the same cutoff. The PAW datasets are VASP's C_GW_new, H_GW, N_GW_new, O_GW_new, Si, Sn_d and Zr_sv_GW, whose projectors are applied in real space on slabs. Structures were converged on r²SCAN+rVV10's own forces, to 0.03 eV/Å unless a doubt says otherwise, by our optimiser, in which a learned potential only chooses the next point. Each energy is then a single point from a fresh start, with its total moment held at a whole number. Where a closed shell on a slab had orbitals that polarise easily, or a narrow gap, a start with opposed moments was tried too, and a triplet if that won, if the gap was narrow or, in r²SCAN+rVV10, if one atom had filled and empty levels close together. A molecule with a small gap was tried at other total moments. Other methods began from r²SCAN+rVV10's moments, and on a slab kept an open shell's total. The lowest state is given, and that search can miss a lower one. The values in HSE06-D3(BJ), rev-vdW-DF2 and RPBE are such single points on r²SCAN+rVV10's structures, and not those methods' own minima or saddles. RPBE has no dispersion term, so can put a state that dispersion binds, as it does a large adsorbed molecule, far too high. Short launches in RPBE start each run, seed its spins, and print the charges of r²SCAN+rVV10's orbitals, which they then hold still. Their energies and forces, of which VASP can warn, aren't used.", "search": "Paths were searched with the potential PET-MAD (PET-MAD-S 1.6, learned from r²SCAN without spin), with D3(BJ) added. From 8 choices of reacting atoms it relaxed 224 poses with the bonds half made, tried to climb from 32 of them to saddles, and drove the bonds from 20 other starts, and found 38 paths, repeats included. The choices were of these sorts: at an OH bonded to one Zr, with that group's own hydrogen; at an OH bonded to one Zr, with the proton of a neighbour, an OH bonded to one Zr. A second learned potential made 192 further searches for saddles and relaxed 200 poses of the adsorbed gas. 9 of the lowest paths were then tried in DFT. The record gives one that runs downhill from the gas if there is one, and otherwise the lowest, preferring those without side reactions. Each saddle has a negative curvature in DFT, and was followed down on both sides. A lower path, or another reaction altogether, may exist. Any barrier between the gas and the path's start wasn't searched for in DFT.", "zero_point_terms": "They are harmonic, from the vibrations of 16 atoms at and around the reacting bonds, with all the others held. Each is for r²SCAN+rVV10's own states, and needn't suit a method whose value is between others. None is given for a value whose free molecule isn't wholly among those atoms. DFT's are from central differences of 0.03 Å, which soften the turning of an X–H, so that a free H₂'s or HF's reads up to about 200i cm⁻¹. "}, "known_errors": ["This sort of step missed our check against measurements. Against 4 measured apparent activation energies, of silanes with silica's OH and of water with Al–CH₃, with zero-point terms added, r²SCAN+rVV10 was off by 0.27 eV on average (31% of their mean size), and too low in 2. On the same structures the error was 0.26 eV (30%) in HSE06-D3(BJ), 0.28 eV (33%) in rev-vdW-DF2, 0.48 eV (56%) in RPBE. Of 5 differences over 0.3 eV between those cases, r²SCAN+rVV10 had the right sign in 3, and was off by 0.45 eV (55%) on average. One reference was measured in supercritical CO₂, and one is our slope through two measured rates. No barrier of a metal precursor, or on a nitride, was checked. As a rough test of energies, one molecule's ligand exchanges in r²SCAN+rVV10 released this share of a whole cycle's measured heat, which includes the film's condensation: 72% for Al₂O₃. These checks, and any counts of repeated searches, are from calculations in our DFT code, another code. On our DFT code's structures for 81 cases, VASP's barriers and energies differed from that code's by a mean 0.016 eV in r²SCAN+rVV10 (1.4% of their mean size), by 0.009 eV or less in HSE06-D3(BJ) and RPBE (under 1%), and by 0.031 eV in rev-vdW-DF2 (3%). In the 38 quickest of 64 cases that were repeated whole, r²SCAN+rVV10's values differed by a median 0.013 eV (1%). But three of those searches ended with another path or site, and had values up to fourfold, or 1.5 eV, apart.", "In 97 random steps of this kind, searched with one potential, a second search with twice the tries found a path more than 0.1 eV lower, or one with no barrier, in 16, where barriers averaged 0.9 eV. Three slower ones hadn't ended, and neither search can find a mechanism that wasn't among its routes.", "In our DFT code, a finer k-mesh moved barriers and reaction energies by under 0.01 eV on average (under 1%), and by 0.17 eV at most.", "Energies are electronic ones, extrapolated to no smearing, with no zero-point, thermal or entropy terms and no spin–orbit coupling. They hold for this slab and coverage, and the slab's size wasn't varied for this case."], "doubts": ["Some of these results are doubtful; see the notes after them."], "reacting_bonds": {"site_and_mechanism": "at an OH bonded to one Zr, with that group's own hydrogen", "bonds_to_form": ["H118–N121", "Sn119–O116"], "bonds_to_break": ["O116–H118"], "bonds_free_to_break_or_stay": ["Sn119–N121"]}, "outcome": "One saddle was found on the path. The path's largest rise is from the path's end to the products apart.", "values": [{"quantity": "barrier", "definition": "The energy of the saddle less that of the path's start.", "eV": {"r²SCAN+rVV10": 0.03, "HSE06-D3(BJ)": 0.08, "rev-vdW-DF2": 0.02, "RPBE": 0.05}, "agreement": "The slab's 3 methods with dispersion span 0.06 eV.", "zero_point_term_to_add_eV": {"r²SCAN+rVV10": -0.07}}, {"quantity": "saddle's energy from the gas", "definition": "The energy of the saddle less that of the reactants apart. It's negative where the saddle lies below the gas's level.", "eV": {"r²SCAN+rVV10": -1.66, "HSE06-D3(BJ)": -1.45, "rev-vdW-DF2": -1.49, "RPBE": 0.12}, "agreement": "The slab's 3 methods with dispersion agree on the sign, and span 0.21 eV, or 13% of r²SCAN+rVV10's value. RPBE, without dispersion, has the opposite sign to r²SCAN+rVV10."}, {"quantity": "reverse barrier", "definition": "The energy of the saddle less that of the path's end.", "eV": {"r²SCAN+rVV10": 0.74, "HSE06-D3(BJ)": 0.7, "rev-vdW-DF2": 0.61, "RPBE": 0.37}, "agreement": "The slab's 3 methods with dispersion span 0.13 eV, or 18% of r²SCAN+rVV10's value.", "zero_point_term_to_add_eV": {"r²SCAN+rVV10": -0.15}}, {"quantity": "largest rise", "definition": "Each method's own largest rise from one state to a later one, between the reactants and the products, among the states that it calculated. In r²SCAN+rVV10 it's from the path's end to the products apart.", "eV": {"r²SCAN+rVV10": 1.2, "HSE06-D3(BJ)": 1.09, "rev-vdW-DF2": 1.06, "RPBE": 0.26}, "agreement": "The slab's 3 methods with dispersion span 0.14 eV, or 12% of r²SCAN+rVV10's value.", "zero_point_term_to_add_eV": {"r²SCAN+rVV10": -0.08}}, {"quantity": "adsorption energy", "definition": "The energy of the path's start less that of the reactants apart. It's negative where the gas binds, before it reacts. Only places near the reacting sites were searched.", "eV": {"r²SCAN+rVV10": -1.69, "HSE06-D3(BJ)": -1.53, "rev-vdW-DF2": -1.5, "RPBE": 0.06}, "agreement": "The slab's 3 methods with dispersion agree on the sign, and span 0.19 eV, or 11% of r²SCAN+rVV10's value. RPBE, without dispersion, has the opposite sign to r²SCAN+rVV10."}, {"quantity": "reaction energy", "definition": "The energy of the products apart less that of the reactants apart. It's negative where the step releases energy. The surface after was relaxed from this path's end, and may not be in its lowest form.", "eV": {"r²SCAN+rVV10": -1.2, "HSE06-D3(BJ)": -1.06, "rev-vdW-DF2": -1.04, "RPBE": 0.01}, "agreement": "The slab's 3 methods with dispersion agree on the sign, and span 0.16 eV, or 13% of r²SCAN+rVV10's value."}, {"quantity": "reaction energy to the lowest product found", "definition": "The same equation's energy, to the lowest product of a separate search over sites and conformers, which a learned potential proposed and DFT relaxed. No path to that product was calculated. This case's series take this value. Its route or site, before it relaxed: at an OH on Zr, with the proton of a neighbour, an OH bonded to one Si and one Zr, with the protons on and beside the graft free to move. In it O104 is bonded to Si81 and Zr111; O105 is bonded to H108 and Si82; H108 is bonded to O105; O112 is bonded to H113 and Zr111; H113 is bonded to O112; O114 is bonded to H115, Zr111 and Sn119; H115 is bonded to O114; O116 is bonded to H118, Zr111 and Sn119; H118 is bonded to O116; Sn119 is bonded to N121, N148, N139, O114 and O116.", "eV": {"r²SCAN+rVV10": -1.58, "HSE06-D3(BJ)": -1.5, "rev-vdW-DF2": -1.38, "RPBE": -0.73}, "agreement": "The slab's 3 methods with dispersion agree on the sign, and span 0.20 eV, or 13% of r²SCAN+rVV10's value. RPBE, without dispersion, has the same sign as r²SCAN+rVV10."}, {"quantity": "reaction energy before anything leaves", "definition": "The energy of the path's end less that of the reactants apart.", "eV": {"r²SCAN+rVV10": -2.4, "HSE06-D3(BJ)": -2.15, "rev-vdW-DF2": -2.1, "RPBE": -0.25}, "agreement": "The slab's 3 methods with dispersion agree on the sign, and span 0.30 eV, or 12% of r²SCAN+rVV10's value. RPBE, without dispersion, has the same sign as r²SCAN+rVV10."}, {"quantity": "desorption energy of what leaves", "definition": "The energy of the products apart less that of the path's end. It includes the surface's relaxation afterwards, and no barrier to it was searched for.", "eV": {"r²SCAN+rVV10": 1.2, "HSE06-D3(BJ)": 1.09, "rev-vdW-DF2": 1.06, "RPBE": 0.26}, "agreement": "The slab's 3 methods with dispersion agree on the sign, and span 0.14 eV, or 12% of r²SCAN+rVV10's value. RPBE, without dispersion, has the same sign as r²SCAN+rVV10.", "zero_point_term_to_add_eV": {"r²SCAN+rVV10": -0.08}}], "rate_constants": {"about": "log₁₀ of rates in s⁻¹ over one saddle at one site, by harmonic transition-state theory. Each takes its method's energies, and r²SCAN+rVV10's quantum vibrations of the atoms that the zero-point terms cover, with those under 50 cm⁻¹ raised to that. The spread is that of the methods with dispersion. It isn't the whole error, since tunnelling, other paths, anharmonic motion and the other atoms' entropy are left out. None is given where a barrier is too low for the theory, or from a molecule that the method binds by under 3kT. They haven't been checked against measurements, and aren't rates of growth or etching.", "tables": [{"of": "Backwards from the path's end over the saddle. The molecule can desorb instead, so this doesn't rank gases by how readily they react.", "rates": [{"celsius": 100, "log10_per_second": {"r²SCAN+rVV10": 4.3, "HSE06-D3(BJ)": 4.9, "rev-vdW-DF2": 6.0, "RPBE": 9.4}, "spread_in_decades": 1.7}, {"celsius": 200, "log10_per_second": {"r²SCAN+rVV10": 6.0, "HSE06-D3(BJ)": 6.4, "rev-vdW-DF2": 7.3, "RPBE": 10.0}, "spread_in_decades": 1.3}, {"celsius": 300, "log10_per_second": {"r²SCAN+rVV10": 7.1, "HSE06-D3(BJ)": 7.5, "rev-vdW-DF2": 8.2, "RPBE": 10.4}, "spread_in_decades": 1.1}, {"celsius": 400, "log10_per_second": {"r²SCAN+rVV10": 7.9, "HSE06-D3(BJ)": 8.2, "rev-vdW-DF2": 8.8, "RPBE": 10.7}, "spread_in_decades": 0.9}]}]}, "notes": ["Where two minima follow each other on the path, the saddle between them wasn't located. They can differ in conformation or in bonding.", "In the search for the lowest product the protons around the graft could move. So its bridging O usually keeps an H, with a neighbouring group having lost one instead, and the graft can gain a further bond to the surface. The equation shows neither.", "HSE06-D3(BJ)'s exact exchange is on VASP's coarser grid (PRECFOCK = Fast). "], "states": {"about": "All of these are r²SCAN+rVV10's, unless a key names another method. An atom's number is its place in the cell, and a bonded neighbour is any atom within about 1.3 times the sum of the covalent radii, which at a saddle can be a mere contact. Energies count from the surface before the step, with any arriving gas far away. An imaginary wavenumber is from DFT's curvature along a direction that the optimiser's model gave, so its size is roughly a lower limit. Stiff vibrations are the harmonic ones above 1300 cm⁻¹, of the atoms around the reacting bonds alone. A slab's gap and edges are those of the whole thin slab at its k-points, surface states and underside included, so they aren't the material's own. Where a molecule has no bound empty level, its LUMO is a state of its box. The dipole is the whole cell's, and is positive where its positive end is on top. Bader's charges are from VASP's smooth valence density, in basins that critic2 found, and in tests lay up to 0.23 e from those of our DFT code (about 6% of Si's, and 10% of H's). ", "in_order": [{"state": "the surface before the step", "is": "a minimum", "lengths_Å": {"O116–H118": 0.96}, "stiff_vibrations_per_cm": [3800], "bonded_neighbours_Å": {"O116": "H118 0.96, Zr111 2.05", "H118": "O116 0.96"}, "bader_charges_e": {"O116": -1.34, "H118": 0.67}, "gap_eV": {"r²SCAN+rVV10": 6.42, "HSE06-D3(BJ)": 7.48}, "band_edges_from_the_vacuum_eV": {"r²SCAN+rVV10": {"highest_filled": -7.68, "lowest_empty": -1.26}, "HSE06-D3(BJ)": {"highest_filled": -8.62, "lowest_empty": -1.14}}, "dipole_e_Å": 0.37}, {"state": "the arriving gas", "is": "a molecule of SnC₈H₂₄N₄", "lengths_Å": {"Sn119–N121": 2.04}, "bonded_neighbours_Å": {"Sn119": "N121 2.04, N148 2.04, N130 2.04, N139 2.04", "N121": "C122 1.45, C120 1.45, Sn119 2.04"}, "bader_charges_e": {"Sn119": 2.08, "N121": -1.27}, "homo_lumo_gap_eV": {"r²SCAN+rVV10": 3.87, "HSE06-D3(BJ)": 4.81}}, {"state": "the path's start", "is": "a minimum", "energy_eV": -1.69, "lengths_Å": {"H118–N121": 1.62, "Sn119–O116": 3.56, "O116–H118": 1.04, "Sn119–N121": 2.1}, "bonded_neighbours_Å": {"O116": "H118 1.04, Zr111 2.00", "H118": "O116 1.04", "Sn119": "N148 2.04, N130 2.06, N121 2.10, N139 2.16, O114 2.31", "N121": "C122 1.46, C120 1.46, Sn119 2.10"}, "bader_charges_e": {"O116": -1.32, "H118": 0.64, "Sn119": 2.16, "N121": -1.23, "sum over the atoms from the gas": 0.17}, "gap_eV": {"r²SCAN+rVV10": 3.29, "HSE06-D3(BJ)": 4.3}, "dipole_e_Å": 0.69, "other_bonds_since_the_reactants": "Zr111–N139 and O114–Sn119 formed"}, {"state": "the saddle", "is": "a saddle", "energy_eV": -1.66, "lengths_Å": {"H118–N121": 1.3, "Sn119–O116": 3.46, "O116–H118": 1.2, "Sn119–N121": 2.14}, "angles_deg": {"O116–H118–N121": 172, "Sn119–N121–H118": 99, "H118–O116–Sn119": 41, "N121–Sn119–O116": 46}, "imaginary_wavenumber_per_cm": 535, "bonded_neighbours_Å": {"O116": "H118 1.20, Zr111 1.95", "H118": "O116 1.20, N121 1.30", "Sn119": "N148 2.04, N130 2.06, N121 2.14, N139 2.15, O114 2.26", "N121": "H118 1.30, C122 1.47, C120 1.47, Sn119 2.14"}, "bader_charges_e": {"O116": -1.27, "H118": 0.57, "Sn119": 2.17, "N121": -1.23}, "gap_eV": {"r²SCAN+rVV10": 3.35, "HSE06-D3(BJ)": 4.36}, "dipole_e_Å": 0.93, "other_bonds_since_the_reactants": "Zr111–N139 and O114–Sn119 formed"}, {"state": "intermediate 1", "is": "a minimum", "energy_eV": -1.73, "lengths_Å": {"H118–N121": 1.08, "Sn119–O116": 3.49, "O116–H118": 1.56, "Sn119–N121": 2.2}, "bonded_neighbours_Å": {"O116": "Zr111 1.90", "H118": "N121 1.08", "Sn119": "N148 2.04, N130 2.06, N139 2.14, N121 2.20, O114 2.22", "N121": "H118 1.08, C122 1.47, C120 1.48, Sn119 2.20"}, "bader_charges_e": {"O116": -1.25, "H118": 0.56, "Sn119": 2.17, "N121": -1.25}, "gap_eV": {"r²SCAN+rVV10": 3.31, "HSE06-D3(BJ)": 4.33}, "dipole_e_Å": 1.25, "other_bonds_since_the_reactants": "Zr111–N139 and O114–Sn119 formed"}, {"state": "the path's end", "is": "a minimum", "energy_eV": -2.4, "lengths_Å": {"H118–N121": 1.02, "Sn119–O116": 2.11, "O116–H118": 2.33, "Sn119–N121": 2.34}, "bonded_neighbours_Å": {"O116": "Zr111 2.00, Sn119 2.11", "H118": "N121 1.02", "Sn119": "N130 2.05, N148 2.06, N139 2.24, N121 2.34, O116 2.11, O114 2.26", "N121": "H118 1.02, C120 1.47, C122 1.47, Sn119 2.34"}, "bader_charges_e": {"O116": -1.28, "H118": 0.45, "Sn119": 2.28, "N121": -1.18}, "gap_eV": {"r²SCAN+rVV10": 3.15, "HSE06-D3(BJ)": 4.1}, "dipole_e_Å": 0.75, "other_bonds_since_the_reactants": "Zr111–N139 and O114–Sn119 formed"}, {"state": "the surface after the step", "is": "a minimum", "lengths_Å": {"Sn119–O116": 2.03}, "bonded_neighbours_Å": {"O116": "Sn119 2.03, Zr111 2.04", "Sn119": "N130 2.02, N148 2.04, N139 2.16, O116 2.03, O114 2.33"}, "bader_charges_e": {"O116": -1.26, "Sn119": 2.2}, "gap_eV": {"r²SCAN+rVV10": 2.79, "HSE06-D3(BJ)": 3.78}, "band_edges_from_the_vacuum_eV": {"r²SCAN+rVV10": {"highest_filled": -4.51, "lowest_empty": -1.72}, "HSE06-D3(BJ)": {"highest_filled": -5.18, "lowest_empty": -1.41}}, "dipole_e_Å": 0.69, "other_bonds_since_the_reactants": "Zr111–N139 and O114–Sn119 formed"}, {"state": "the leaving gas", "is": "a molecule of C₂H₇N", "lengths_Å": {"H118–N121": 1.01}, "bonded_neighbours_Å": {"H118": "N121 1.01", "N121": "H118 1.01, C122 1.45, C120 1.45"}, "bader_charges_e": {"H118": 0.39, "N121": -1.14}, "homo_lumo_gap_eV": {"r²SCAN+rVV10": 5.13, "HSE06-D3(BJ)": 5.61}}]}, "structures": {"about": "Positions in Å of the reacting groups and the atoms that hold them, with the vacuum along +z. The slab is periodic in its plane, so two bonded atoms may be printed a cell apart. The minima and saddles are r²SCAN+rVV10's.", "the path's start": "Zr111 2.61 11.22 15.38; O114 2.64 11.11 17.49; O116 3.70 9.55 15.37; H118 3.60 9.05 16.26; Sn119 1.36 9.27 18.03; C120 4.15 8.54 18.71; N121 3.18 8.30 17.63; C122 3.18 6.88 17.26; H123 5.16 8.30 18.36; H124 3.95 7.94 19.61; H125 4.14 9.60 18.99; H126 2.62 6.73 16.34; H127 2.76 6.23 18.04; H128 4.21 6.56 17.07; C129 -0.20 6.59 17.50; N130 -0.03 7.79 18.31; C131 -1.24 8.06 19.07; H132 0.62 6.45 16.80; H133 -1.13 6.62 16.91; H134 -0.25 5.69 18.14; H135 -1.44 7.25 19.79; H136 -1.14 8.99 19.63; H137 -2.12 8.14 18.42; C138 0.16 9.03 15.28; N139 0.73 10.08 16.14; C140 -0.31 11.12 16.37; H141 -0.22 9.47 14.35; H142 0.92 8.29 15.03; H143 -0.68 8.53 15.77; H144 -0.62 11.55 15.41; H145 0.09 11.92 17.00; H146 -1.20 10.70 16.86; C147 1.36 11.53 20.13; N148 1.06 10.15 19.84; C149 1.21 9.30 21.01; H150 1.08 12.18 19.30; H151 2.42 11.71 20.38; H152 0.77 11.86 21.00; H153 1.00 8.26 20.75; H154 0.51 9.60 21.80; H155 2.23 9.34 21.44", "the saddle": "Zr111 2.64 11.20 15.37; O114 2.69 11.11 17.52; O116 3.75 9.59 15.40; H118 3.70 9.03 16.46; Sn119 1.55 9.24 18.04; C120 4.44 8.75 18.61; N121 3.46 8.40 17.57; C122 3.54 6.97 17.24; H123 5.45 8.56 18.23; H124 4.29 8.16 19.52; H125 4.35 9.81 18.84; H126 3.02 6.78 16.30; H127 3.13 6.33 18.03; H128 4.59 6.70 17.08; C129 0.24 6.43 17.50; N130 0.36 7.59 18.37; C131 -0.78 7.68 19.26; H132 1.00 6.42 16.71; H133 -0.74 6.40 16.99; H134 0.34 5.50 18.07; H135 -0.81 6.81 19.94; H136 -0.73 8.58 19.87; H137 -1.73 7.68 18.70; C138 0.28 8.91 15.31; N139 0.79 9.99 16.17; C140 -0.30 10.95 16.43; H141 -0.13 9.33 14.39; H142 1.09 8.22 15.05; H143 -0.52 8.35 15.81; H144 -0.63 11.38 15.48; H145 0.05 11.76 17.08; H146 -1.16 10.47 16.90; C147 1.43 11.42 20.21; N148 1.28 10.01 19.90; C149 1.63 9.17 21.03; H150 1.03 12.04 19.41; H151 2.48 11.72 20.40; H152 0.86 11.66 21.12; H153 1.53 8.11 20.76; H154 0.95 9.36 21.88; H155 2.66 9.34 21.39", "the path's end": "Zr111 2.75 11.19 15.31; O114 3.65 11.00 17.30; O116 3.64 9.39 15.30; H118 5.60 9.08 16.53; Sn119 3.05 8.82 17.24; C120 5.98 9.19 18.54; N121 5.37 8.54 17.37; C122 5.86 7.16 17.18; H123 7.07 9.19 18.45; H124 5.69 8.64 19.44; H125 5.61 10.21 18.61; H126 5.52 6.78 16.22; H127 5.46 6.53 17.98; H128 6.96 7.14 17.22; C129 2.90 6.17 15.67; N130 2.60 6.85 16.91; C131 1.43 6.28 17.55; H132 3.70 6.66 15.13; H133 2.03 6.13 14.99; H134 3.20 5.13 15.86; H135 1.64 5.27 17.93; H136 1.11 6.89 18.41; H137 0.58 6.19 16.86; C138 0.43 9.03 15.66; N139 1.26 9.94 16.47; C140 0.40 10.67 17.41; H141 -0.29 9.59 15.06; H142 1.06 8.45 14.98; H143 -0.12 8.33 16.30; H144 -0.42 11.16 16.86; H145 0.97 11.45 17.92; H146 -0.04 10.01 18.17; C147 2.65 9.96 20.11; N148 2.74 8.79 19.28; C149 3.16 7.63 20.03; H150 2.20 10.80 19.58; H151 3.62 10.29 20.52; H152 2.00 9.77 20.98; H153 3.33 6.78 19.37; H154 2.39 7.34 20.77; H155 4.09 7.82 20.61"}, "notes_on_the_results": {"doubts": ["One of the potential's lowest adsorbed complexes reacted as DFT relaxed it, by this step or another, so there may be a way with no barrier, or a deeper well before the saddle."]}, "run_times": ["search for the lowest product with the learned potential PET-MAD and D3(BJ), 5 runs (117 to 155 atoms): 646 to 877 s each on 16 vCPUs (AMD EPYC).", "first guesses at the step's saddles with the learned potential PET-MAD and D3(BJ), 5 runs (117 to 155 atoms): 393 to 946 s each on 16 vCPUs (AMD EPYC).", "relaxations with a learned potential, and not DFT, 6 runs (115 to 155 atoms): 35 to 72 s each on one shared H100.", "checks of the proposed structures with the learned potential PET-MAD and D3(BJ), 6 runs (117 to 155 atoms): 30 to 385 s each on 8 vCPUs (AMD EPYC, Intel Xeon).", "r²SCAN+rVV10 relaxation in VASP, with the learned potential PET-MAD choosing the steps, 30 runs (112 to 155 atoms): 310 to 1,444 s each on 32 vCPUs (AMD EPYC, Intel Xeon).", "r²SCAN+rVV10 single point in VASP, after a rough start in RPBE, 34 runs (112 to 155 atoms): 266 to 1,359 s each on 32 vCPUs (AMD EPYC, Intel Xeon).", "r²SCAN+rVV10 relaxation of a molecule in VASP, with the learned potential PET-MAD choosing the steps, 7 runs (3 to 37 atoms): 92 to 3,261 s each on 8 vCPUs (AMD EPYC, Intel Xeon).", "r²SCAN+rVV10 single point of a molecule in VASP, after a rough start in RPBE, 5 runs (3 to 37 atoms): 86 to 3,541 s each on 8 vCPUs (AMD EPYC, Intel Xeon).", "search for the step's paths with the learned potential PET-MAD and D3(BJ) (155 atoms): 7,302 s on 16 vCPUs (AMD EPYC).", "searches for saddles and their ends with a learned potential, and not DFT, 3 runs (155 atoms): 16 to 352 s each on one shared H100.", "turning groups about their bonds, with no energies: 4 s on 4 vCPUs (AMD EPYC).", "r²SCAN+rVV10 search for saddles and their ends in VASP, with the learned potential PET-MAD choosing the steps (155 atoms): 19,514 s on 32 vCPUs (AMD EPYC).", "relaxations with the learned potential PET-MAD and D3(BJ), 2 runs (145 atoms): 69 to 297 s each on 16 vCPUs (Intel Xeon).", "rev-vdW-DF2 single point in VASP, after a rough start in RPBE, 7 runs (118 to 155 atoms): 671 to 937 s each on 16 vCPUs (AMD EPYC, Intel Xeon).", "RPBE single point in VASP, after a rough start in RPBE, 7 runs (118 to 155 atoms): 271 to 765 s each on 16 vCPUs (AMD EPYC, Intel Xeon).", "HSE06-D3(BJ) single point in VASP, after a rough start in RPBE, 7 runs (118 to 155 atoms): 529 to 2,602 s each on 32 vCPUs (AMD EPYC, Intel Xeon).", "rev-vdW-DF2 single point of a molecule in VASP, after a rough start in RPBE, 2 runs (10 to 37 atoms): 49 to 3,101 s each on 8 vCPUs (AMD EPYC).", "RPBE single point of a molecule in VASP, after a rough start in RPBE, 2 runs (10 to 37 atoms): 40 to 1,656 s each on 8 vCPUs (AMD EPYC).", "HSE06-D3(BJ) single point of a molecule in VASP, after a rough start in RPBE, 2 runs (10 to 37 atoms): 54 to 210 s each on 8 vCPUs (AMD EPYC, Intel Xeon).", "r²SCAN+rVV10 force constants by finite differences in VASP, 6 runs (118 to 155 atoms): 2,571 to 15,058 s each on 32 vCPUs (AMD EPYC, Intel Xeon).", "r²SCAN+rVV10 force constants by finite differences in VASP, 2 runs (10 to 37 atoms): 2,364 to 6,824 s each on 8 vCPUs (AMD EPYC)."]}